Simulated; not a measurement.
{"formula": "Zr6MnTe2", "space_group": "P-62m", "property": "relaxed structure and formation energy", "method": {"name": "r²SCAN", "program": "dft", "known_error": "On magnetic metals in our tests, it missed measured formation enthalpies by 0.08 eV per atom and volumes by 2% on average. Its competing phases and elements may have used any of our builds. Put on one zero, their energies agreed within 0.13 meV per atom in nine of ten, but about one magnetic run in fifty ended in another state."}, "notes": ["A learned potential took the relaxation's first steps, and DFT finished it. No distortion of lower symmetry was looked for, except any that an order of spins or orbitals brings, so the crystal may be unstable against one.", "The values with spin–orbit coupling rest on a further run, with no atom moved and the spins started along c. All the others leave it out.", "The hull is built from a list of measured and predicted phases of these elements, in the same method. Most of those were relaxed by a learned potential and then loosely by DFT, which in a few left the potential's cell as it was.", "In our tests the cohesive energies of 22 transition metals missed by 0.4 eV per atom on average, and a compound carries its elements' errors in proportion.", "The states at the Fermi level are averaged over about 0.1 eV.", "A label such as Zr1 counts that element's sites, in the structure's order.", "Our list of phases has no other structure of this formula, so none was compared.", "The relaxed crystal is itself among the listed phases, one from the Materials Project.", "r²SCAN can give a metal moments that are too large, or that the real one lacks, and can choose the wrong order."], "values": {"formation_energy_eV_per_atom": -0.546, "energy_above_hull_meV_per_atom": 0, "cohesive_energy_eV_per_atom": 5.2, "band_gap_eV": 0.0, "states_at_fermi_level_per_eV_per_atom": 0.59, "unenhanced_sommerfeld_coefficient_mJ_per_K2_per_mol_of_atoms": 1.38, "density_g_per_cm3": 7.32, "volume_Å3_per_atom": 21.62, "magnetic_order": "ferromagnetic", "kind_of_order_is_decided_in_this_method": true, "net_moment_μB_per_formula_unit": 2.31, "formation_energy_with_spin_orbit_eV_per_atom": -0.542, "band_gap_with_spin_orbit_eV": 0.0, "states_at_fermi_level_with_spin_orbit_per_eV_per_atom": 0.59, "dimensions_of_bonding": 3, "is_polar": false, "nearest_neighbours_Å": {"Zr–Mn": 2.64, "Zr–Te": 3.0}, "neighbours": {"Zr1": "4 Te at 3.00 Å, 1 Mn at 3.17 Å and 8 Zr (2 at 3.30, 4 at 3.33 and 2 at 3.74 Å)", "Zr2": "2 Mn at 2.64 Å (90° apart), 2 Te at 3.01 Å and 10 Zr (8 at 3.24 to 3.33 and 2 at 3.74 Å)", "Mn": "9 Zr (6 at 2.64 and 3 at 3.17 Å)", "Te": "9 Zr (6 at 3.00 and 3 at 3.01 Å)"}, "shortest_distances_of_other_pairs_Å": {"Mn–Mn": 3.74}, "lowest_mixture_of_other_formulas": [{"formula": "Zr3Te", "space_group": "I-4", "share_of_atoms": 0.762, "formation_energy_eV_per_atom": -0.577, "structure_is_from": "the Materials Project"}, {"formula": "ZrMn2", "space_group": "P6_3/mmc", "share_of_atoms": 0.167, "formation_energy_eV_per_atom": -0.171, "structure_is_from": "the Materials Project"}, {"formula": "Zr5Te4", "space_group": "I4/m", "share_of_atoms": 0.071, "formation_energy_eV_per_atom": -0.961, "structure_is_from": "the Materials Project"}], "energy_above_that_mixture_meV_per_atom": -10}, "structure": {"cell": {"a": 7.752, "c": 3.738}, "sites": [["Zr", "3f", 0.4085, 0, 0], ["Zr", "3g", 0.7588, 0, 0.5], ["Mn", "1a", 0, 0, 0], ["Te", "2d", "1/3", "2/3", 0.5]], "relaxed_in": "r²SCAN", "before_relaxation": {"source": "a calculated one from the Materials Project", "space_group": "P-62m", "cell": {"a": 7.75, "c": 3.743}, "sites": [["Zr", "3f", 0.408, 0, 0], ["Zr", "3g", 0.7587, 0, 0.5], ["Mn", "1a", 0, 0, 0], ["Te", "2d", "1/3", "2/3", 0.5]]}}, "notes_on_the_results": {"notes": ["Through its 4 Te, Zr1 shares edges with 8 Zr, and corners with 16 Zr (Zr–Te–Zr 67 to 141°). Through its 2 Te, Zr2 shares edges with 2 Zr, and corners with 12 Zr (Zr–Te–Zr 67 to 141°). That count leaves out Mn.", "The formation energy is relative to ω-Zr (lower in r²SCAN than its usual form), antiferromagnetic δ-Mn (lower in r²SCAN than its usual form) and trigonal Te."]}, "run_times": {"relaxation_and_ground_state": ["The learned potential PET-OMat, first guess at the structure, which DFT may not use (9 atoms): 8 s on 4 vCPUs (Intel Xeon).", "r²SCAN single point, 10 runs (9 atoms): from 12 s (275 k-points, light settings) to 56 s (624 k-points, spin-polarised) on 4 vCPUs (AMD EPYC), summing to 5.2 min.", "r²SCAN single point, 8 runs (spin-polarised): from 19 s (18 atoms, 150 k-points, light settings) to 2.5 min (36 atoms, 156 k-points) on 16 vCPUs (AMD EPYC), summing to 9.9 min.", "r²SCAN relaxation, 4 runs (spin-polarised): from 21 s (9 atoms, 275 k-points, 7 steps) to 2.0 min (18 atoms, 312 k-points, 5 steps) on 16 vCPUs (AMD EPYC), summing to 3.4 min.", "r²SCAN single point with band energies (9 atoms, 624 k-points, bands at 132 k-points, spin-polarised): 32 s on 16 vCPUs (AMD EPYC).", "r²SCAN single point with density of states (9 atoms, 128 k-points, 1,024-point k-mesh for the density of states, spin-polarised): 20 s on 16 vCPUs (AMD EPYC).", "r²SCAN+SOC single point with density of states (9 atoms, 128 k-points, 1,024-point k-mesh for the density of states): 39 s on 16 vCPUs (AMD EPYC).", "Together these used 4.3 vCPU-hours."]}}